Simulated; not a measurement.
{"formula": "CoIn2", "space_group": "P-1", "property": "Bader charges", "method": {"name": "r²SCAN, with Bader's analysis of the density", "program": "our DFT code", "known_error": "In our tests on over 100 crystals, our DFT code's and VASP's mean charges of an element differed by 0.01 e in the median, and by about 0.3 e at most, in perchlorates, where our DFT code's match a calculation with all the electrons."}, "notes": ["Sites are numbered by element in the order of the structure's list, and are given only where an element's atoms differ by 0.05 e or more.", "A Bader charge is not an oxidation state: in a salt it's usually smaller, and in an alloy it also counts how the atoms share the space.", "Our own script averages the atoms' charges, and gives any maximum of the density on a bond between two like atoms of a non-metal or metalloid to those atoms.", "Electrons between the atoms, as in an electride, count as an atom's unless the density has a maximum there.", "The remaining notes are on the crystal's structure and ground state.", "r²SCAN puts the magnetic metals Cr, Fe and Co too low in energy beside many of their compounds, so one that has been made can seem unstable, most of all where that element is among its competing phases.", "r²SCAN can give a metal moments that are too large, or that the real one lacks, and can choose the wrong order."], "caution": "The crystal's structure or ground state is in some doubt; see the notes after the results.", "structure": {"cell": {"a": 5.322, "b": 9.301, "c": 9.375, "alpha": 75.49, "beta": 89.86, "gamma": 82.07}, "sites": [["Co", "2i", 0.0168, 0.0061, 0.2495], ["Co", "2i", 0.1108, 0.495, 0.3907], ["Co", "2i", 0.3887, 0.5058, 0.109], ["Co", "2i", 0.4798, 0.996, 0.2507], ["In", "2i", 0.1308, 0.4228, 0.8909], ["In", "2i", 0.1869, 0.2435, 0.6079], ["In", "2i", 0.1949, 0.2583, 0.2707], ["In", "2i", 0.2306, 0.0803, 0.9761], ["In", "2i", 0.2688, 0.92, 0.5238], ["In", "2i", 0.3026, 0.7432, 0.2298], ["In", "2i", 0.3161, 0.7565, 0.8917], ["In", "2i", 0.3697, 0.5745, 0.6104]], "relaxed_in": "r²SCAN", "starting_structure": "a measured one from the Crystallography Open Database"}, "values": {"mean_charges_e": {"Co": -0.34, "In": 0.17}, "charges_of_unlike_sites_e": {"In1": 0.17, "In2": 0.19, "In3": 0.19, "In4": 0.15, "In5": 0.12, "In6": 0.19, "In7": 0.2, "In8": 0.17}, "mean_basin_volumes_Å3": {"Co": 14.6, "In": 20.5}}, "ground_state": {"method": "r²SCAN", "program": "our DFT code", "energy_above_hull_meV_per_atom": 54, "magnetic_order": "ferrimagnetic", "kind_of_order_is_decided_in_this_method": false}, "notes_on_the_results": {"notes": ["The remaining notes are on the crystal's structure and ground state.", "The crystal's relaxation began in space group Fddd with 12 atoms in the primitive cell, and didn't keep that symmetry.", "The magnetic order is undecided, since the lowest states are too close to rank with confidence."]}, "run_times": {"this_property": ["Our DFT code, r²SCAN single point with Bader charges (24 atoms, 240 k-points, spin-polarised): 20 min on 32 vCPUs (AMD EPYC)."]}}